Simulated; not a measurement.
{"material": "amorphous Si₃N₄", "defect": "Se in place of N", "method": "These results are calculated by density functional theory, in the hybrid HSE06 unless a key names another functional. The film is modelled by 6 periodic cells, with no surface, which were chosen from 32 for a low energy, a wide gap and few dangling bonds. First learned NEP potentials quenched them from the melt at about 20 K/ps and a chosen density, with springs against gas molecules, and the learned PET-MAD-S 1.6 annealed those. r²SCAN then aged each by keeping whichever of over 100 local disturbances lowered it, and r²SCAN+rVV10 relaxed it to zero stress. Plain r²SCAN then relaxed its atoms once more. Each site is a random N atom of a cell. The film only relaxes about the defect, and isn't melted or annealed with it, so an impurity that was there during growth may be bonded otherwise. Our plane-wave PAW DFT code relaxed each charge at fixed volume and spin, first in r²SCAN (500 eV) from distorted starts and from the neighbouring charges' structures, and then in HSE06 (450 eV) from the best of those, at Γ. Spin–orbit coupling and zero-point motion are left out. Charged cells have Kumagai and Oba's correction, and vertical levels that of Gake et al., both in our own code, with the film's dielectric constants from perturbation theory in r²SCAN, at Γ in one to three of its cells.", "known_error": "In our tests, mostly on vacancies, H and main-group guests in oxides and nitrides, a site's thermodynamic level in HSE06 moved by 0.05 eV in VASP at the same structures (root mean square), by 0.2 in a cell four times as large, and by 0.2 with 60% more starts, which moved a mean of six sites by 0.1. Most hardly moved, and a few by 1 eV or more. Those starts moved HSE06's vertical levels by 0.4 eV, and formation energies in both HSE06 and r²SCAN by 0.2, apart from two sites in Si₃N₄. Where we compared them, HSE06's gaps of such cells lay from about 1.5 eV under measured ones (SiO₂ and AlN) to about 1 over (Nb₂O₅), so whether a level near an edge is in a real film's gap isn't settled.", "check_against_measurements": "We found no measured level of an identified defect in an amorphous nitride. In HSE06, eleven vertical levels in amorphous oxides were 0.9 eV from measured absorption, photoemission and detrapping energies (root mean square), which misses our bar of 0.6, though an absorption also has the attraction that these leave out. The error in a change was 1.2 eV, against 2.1 for predicting none. HSE06's thermodynamic levels in two silicate glasses failed against redox potentials in melts: under 80% of pairs were in order, and changes were worse than predicting none. A melt compensates each charge and these cells don't, and the errors follow the defect's charge, by about 1 eV for each unit.", "warnings": ["Some of these results are doubtful; see the notes after them."], "definitions": "A level is the Fermi level at which two relaxed charges are equal in energy, whatever barrier lies between them. A vertical level keeps the atoms of its first charge, and has no attraction between electron and hole. Each method's edges are its own highest filled and lowest empty levels of the same cell with nothing added. They can be tail states, and they and the film's own traps can lie on the miscoordinated atoms that a fast quench leaves. U is the level at which a charge gains an electron less that at which it loses one. It is given only at sites where every carrier is on or beside the defect, so its mean needn't be the difference of the mean levels. A carrier counts as spread if under about half of it lies in a sphere of 15 atoms' volume. So small a cell can't hold a shallow, hydrogen-like state. A state with no unpaired electron is spin-restricted. Each method has its own state of each charge, which is the lowest that it found, except that one with a spread carrier has to be 0.7 eV lower to count, and one with a carrier trapped elsewhere 0.5 eV. Charges that weren't tried can be lower, as the film itself can trap further carriers. A bond is any contact within 0.45 Å of the covalent radii's sum that no third atom bridges at over 80°. Formation energies have the Fermi level at the method's own valence edge, and exchange atoms with trigonal Se and N₂ molecules. They leave out what the glass itself gained, where undoing the defect shows a gain. An atom's spin or share is that in its Voronoi cell.", "charges_tried": ["+2", "+1", "0", "−1"], "site": "1 of 6", "place_angstrom": [4.15, 0.78, 2.23], "bonds_of_the_N_that_was_there_in_r2scan": "Si at 1.73, Si at 1.79, Si at 1.81 Å", "the_host_cells_atoms_by_number_of_bonds_in_r2scan": {"N": {"2": 2, "3": 59, "4": 3}, "Si": {"4": 47, "5": 1}}, "structure_before_relaxing_made_from_the_r2scan_host": {"lattice_angstrom": [[10.575, -0.064, 0.261], [-0.064, 10.598, 0.263], [0.263, 0.264, 11.013]], "positions_angstrom": {"N1": [5.86, 10.84, 11.1], "N2": [1.04, 10.21, 10.11], "N3": [1.37, 6.85, 0.72], "N4": [6.43, 2.37, 1.78], "N5": [6.8, 9.66, 8.43], "N6": [8.39, 6.2, 10.45], "N7": [9.11, 1.7, 3.11], "N8": [3.41, 5.21, 10.64], "N9": [2.42, 2.71, 6.55], "N10": [6.67, 8.37, 11.04], "N11": [2.14, 8.82, 8.37], "N12": [4.31, 4.57, 7.54], "N13": [10.57, 7.93, 3.21], "N14": [2.46, 6.14, 8.75], "N15": [5.8, 4.85, 0.33], "N16": [7.61, 4.13, 3.67], "N17": [10.26, 10.36, 1.89], "N18": [6.0, 1.8, 7.98], "N19": [4.03, 0.7, 6.29], "N20": [7.78, 2.88, 6.27], "N21": [1.61, 2.52, 3.01], "N22": [7.38, 2.46, 10.07], "N23": [0.66, 5.0, 5.82], "N24": [8.38, 9.47, 3.97], "N25": [6.26, 0.21, 5.34], "N26": [8.85, 6.24, 7.53], "N27": [10.48, 2.3, 5.57], "N28": [8.78, 1.52, 8.12], "N29": [8.35, 6.68, 4.36], "N30": [3.2, 0.76, 8.81], "N31": [2.04, 1.33, 0.42], "N32": [7.31, 10.53, 1.84], "N33": [10.16, 8.44, 5.83], "N34": [1.06, 0.19, 6.83], "N35": [1.49, 5.61, 3.24], "N36": [4.04, 6.52, 1.69], "N37": [0.43, 5.0, 10.42], "N38": [5.37, 7.15, 4.33], "N39": [10.44, 2.09, 10.45], "N40": [3.53, 3.65, 1.97], "N41": [6.86, 6.54, 2.11], "N42": [10.54, 3.8, 8.13], "N43": [7.3, 8.27, 6.18], "N44": [0.49, 6.99, 7.58], "N45": [6.46, 5.39, 5.93], "N46": [9.54, 5.72, 2.01], "N47": [3.12, 4.54, 4.73], "N48": [3.68, 8.89, 10.78], "N49": [2.29, 3.32, 9.22], "N50": [8.63, 10.54, 10.34], "N51": [7.07, 4.43, 8.45], "N52": [9.64, 9.11, 8.41], "N53": [4.94, 8.86, 2.1], "N54": [4.69, 2.59, 10.42], "N55": [8.99, 0.14, 5.95], "N56": [5.3, 2.98, 5.49], "N57": [2.66, 7.0, 5.89], "N58": [3.76, 9.32, 4.57], "N59": [6.28, 6.78, 8.38], "N60": [2.3, 9.06, 2.24], "N61": [4.75, 8.52, 6.75], "N62": [8.3, 3.71, 0.99], "N63": [0.56, 10.64, 4.13], "Si64": [5.8, 1.62, 9.67], "Si65": [0.72, 9.53, 2.73], "Si66": [7.63, 9.87, 5.49], "Si67": [2.42, 4.09, 3.21], "Si68": [3.72, 9.75, 2.94], "Si69": [4.95, 8.96, 0.35], "Si70": [2.12, 7.3, 7.59], "Si71": [2.7, 9.78, 9.67], "Si72": [0.77, 0.85, 11.01], "Si73": [4.17, 4.9, 0.93], "Si74": [7.39, 2.81, 8.03], "Si75": [10.58, 10.13, 5.98], "Si76": [6.89, 6.89, 5.23], "Si77": [8.92, 1.62, 9.87], "Si78": [9.34, 8.07, 4.35], "Si79": [0.84, 3.38, 6.35], "Si80": [9.26, 5.02, 0.46], "Si81": [5.87, 5.29, 7.54], "Si82": [10.4, 5.42, 7.49], "Si83": [5.35, 7.23, 2.63], "Si84": [7.79, 5.95, 8.82], "Si85": [7.97, 2.89, 2.5], "Si86": [0.63, 3.56, 9.45], "Si87": [6.81, 3.87, 5.22], "Si88": [6.26, 8.34, 7.6], "Si89": [1.91, 5.74, 4.95], "Si90": [9.7, 7.76, 7.34], "Si91": [5.56, 1.5, 6.33], "Si92": [8.32, 10.19, 8.65], "Si93": [6.71, 3.36, 0.37], "Si94": [8.81, 0.06, 2.5], "Si95": [3.34, 4.7, 8.97], "Si96": [7.46, 9.94, 11.36], "Si97": [8.1, 5.7, 3.0], "Si98": [3.16, 2.06, 9.98], "Si99": [0.45, 6.52, 2.19], "Si100": [6.74, 6.39, 0.4], "Si101": [1.89, 6.0, 10.43], "Si102": [9.05, 1.78, 6.37], "Si103": [2.88, 2.01, 1.82], "Si104": [3.81, 3.69, 6.05], "Si105": [0.2, 1.76, 3.68], "Si106": [4.66, 10.0, 5.84], "Si107": [2.61, 1.06, 7.12], "Si108": [0.65, 9.73, 8.48], "Si109": [2.79, 7.73, 1.17], "Si110": [4.08, 7.78, 5.33], "Si111": [5.81, 0.81, 1.54], "Se112": [4.15, 0.78, 2.23]}}, "gap_in_hse06_ev": 4.44, "gap_in_r2scan_ev": 3.48, "levels": [{"charges": "+2/+1", "above_valence_edge_in_hse06_ev": 0.12, "below_conduction_edge_in_hse06_ev": 4.31, "above_valence_edge_in_r2scan_ev": -0.34, "notes_on_hse06": ["Here a carrier lies mainly on the film's atoms beyond the defect's first neighbours at charge +2, in a trap that the film has anyway or that the defect made."]}, {"charges": "+1/0", "above_valence_edge_in_hse06_ev": 2.9, "below_conduction_edge_in_hse06_ev": 1.54, "above_valence_edge_in_r2scan_ev": 1.64, "notes_on_hse06": ["Here the spin changes on the atoms beside the Se, and hardly on the Se itself."]}, {"charges": "0/−1", "above_valence_edge_in_hse06_ev": 2.24, "below_conduction_edge_in_hse06_ev": 2.2, "above_valence_edge_in_r2scan_ev": 2.01, "notes_on_hse06": ["Here a carrier lies mainly on the film's atoms beyond the defect's first neighbours at charge −1, in a trap that the film has anyway or that the defect made."]}, {"charges": "+1/−1", "above_valence_edge_in_hse06_ev": 2.57, "below_conduction_edge_in_hse06_ev": 1.87, "above_valence_edge_in_r2scan_ev": 1.83, "notes_on_hse06": ["Here a carrier lies mainly on the film's atoms beyond the defect's first neighbours at charge −1, in a trap that the film has anyway or that the defect made."]}], "vertical_levels": [{"from_charge": "+1", "to_charge": "0", "above_valence_edge_in_hse06_ev": 3.99, "below_conduction_edge_in_hse06_ev": 0.45}, {"from_charge": "0", "to_charge": "+1", "above_valence_edge_in_hse06_ev": 1.65, "below_conduction_edge_in_hse06_ev": 2.79}, {"from_charge": "0", "to_charge": "−1", "above_valence_edge_in_hse06_ev": 4.29, "below_conduction_edge_in_hse06_ev": 0.15}], "states_in_hse06": [{"charge": "+2", "unpaired_electrons": 1, "carriers": "some trapped elsewhere in the film", "lowest_of_the_charges_tried_at_fermi_levels": "below 0.12 eV", "formation_energy_in_r2scan_ev": 1.5, "correction_included_in_hse06_ev": 1.12, "bonds_of_the_added_Se": "Si at 2.23, Si at 2.34, Si at 2.35 Å", "atoms_with_most_spin": [{"atom": "N14", "spin": 0.49, "from_the_added_atom_angstrom": 7.2, "bonds": "Si at 1.73, Si at 1.76, Si at 1.77 Å"}, {"atom": "N8", "spin": 0.36, "from_the_added_atom_angstrom": 5.2, "bonds": "Si at 1.70, Si at 1.74, Si at 1.76 Å"}], "unpaired_electrons_tried_in_either_method": [1], "starts": {"HSE06": 2, "r²SCAN": 11}, "largest_force_ev_per_angstrom": 0.028, "relaxed_positions_of_atoms_that_moved_over_0.15_angstrom": {"N21": [1.4, 2.71, 2.93], "N40": [3.29, 3.83, 1.81], "N58": [3.72, 9.17, 4.7], "Si67": [2.32, 4.22, 3.18], "Si68": [3.66, 9.55, 3.09], "Si103": [2.53, 2.27, 1.69], "Si110": [4.15, 7.67, 5.41], "Si111": [6.05, 0.8, 1.46], "Se112": [4.21, 1.13, 2.87]}}, {"charge": "+1", "unpaired_electrons": 0, "lowest_of_the_charges_tried_at_fermi_levels": "above 0.12 eV and below 2.57 eV", "formation_energy_in_r2scan_ev": 1.16, "correction_included_in_hse06_ev": 0.39, "bonds_of_the_added_Se": "Si at 2.23, Si at 2.34, Si at 2.35 Å", "unpaired_electrons_tried_in_either_method": [0], "starts": {"HSE06": 2, "r²SCAN": 8}, "largest_force_ev_per_angstrom": 0.021, "relaxed_positions_of_atoms_that_moved_over_0.15_angstrom": {"N21": [1.4, 2.71, 2.94], "N40": [3.34, 3.8, 1.88], "N58": [3.72, 9.17, 4.7], "Si67": [2.33, 4.21, 3.21], "Si68": [3.67, 9.53, 3.08], "Si103": [2.54, 2.27, 1.7], "Si110": [4.14, 7.67, 5.43], "Si111": [6.05, 0.8, 1.45], "Se112": [4.21, 1.11, 2.86]}}, {"charge": "0", "unpaired_electrons": 1, "carriers": "on or beside the defect", "formation_energy_in_r2scan_ev": 2.8, "bonds_of_the_added_Se": "Si at 2.21, Si at 2.24, Si at 2.51 Å", "atoms_with_most_spin": [{"atom": "Si111", "spin": 0.47, "from_the_added_atom_angstrom": 2.5, "bonds": "N at 1.71, N at 1.75, N at 1.97, Se at 2.51 Å"}, {"atom": "Se112", "spin": 0.14}], "other_minima": [{"uncorrected_energy_over_this_in_hse06_ev": -0.46, "unpaired_electrons": 1, "carriers": "some trapped elsewhere in the film"}], "unpaired_electrons_tried_in_either_method": [1], "starts": {"HSE06": 4, "r²SCAN": 13}, "largest_force_ev_per_angstrom": 0.012, "relaxed_positions_of_atoms_that_moved_over_0.15_angstrom": {"N21": [1.27, 2.8, 2.91], "N32": [7.61, 10.44, 1.64], "N35": [1.47, 5.78, 3.29], "N40": [3.27, 3.81, 1.87], "N50": [8.68, 10.53, 10.2], "N58": [3.74, 9.19, 4.68], "Si67": [2.28, 4.24, 3.19], "Si68": [3.68, 9.6, 3.07], "Si92": [8.36, 10.23, 8.51], "Si96": [7.53, 9.89, 11.2], "Si103": [2.46, 2.27, 1.73], "Si111": [6.16, 0.65, 1.68], "Se112": [4.03, 1.19, 2.9]}}, {"charge": "−1", "unpaired_electrons": 0, "carriers": "some trapped elsewhere in the film", "lowest_of_the_charges_tried_at_fermi_levels": "above 2.57 eV", "formation_energy_in_r2scan_ev": 4.81, "correction_included_in_hse06_ev": 0.14, "bonds_of_the_added_Se": "Si at 2.21, Si at 2.32, Si at 2.45 Å", "trapped_pairs": [{"what": "a pair of electrons", "mainly_on": [{"atom": "Si96", "share": 0.55, "from_the_added_atom_angstrom": 5.3, "bonds": "N at 1.80, N at 1.93, N at 1.97 Å"}]}], "other_minima": [{"uncorrected_energy_over_this_in_hse06_ev": 0.96, "unpaired_electrons": 0, "carriers": "on or beside the defect"}, {"uncorrected_energy_over_this_in_hse06_ev": 1.01, "unpaired_electrons": 2}], "unpaired_electrons_tried_in_either_method": [0, 2], "starts": {"HSE06": 3, "r²SCAN": 31}, "largest_force_ev_per_angstrom": 0.015, "relaxed_positions_of_atoms_that_moved_over_0.15_angstrom": {"N1": [5.62, 11.04, 11.14], "N21": [1.4, 2.7, 2.95], "N32": [7.46, 10.45, 1.76], "N40": [3.35, 3.79, 1.9], "N54": [4.6, 2.83, 10.18], "N58": [3.74, 9.18, 4.65], "Si67": [2.33, 4.21, 3.21], "Si68": [3.72, 9.56, 3.03], "Si69": [5.11, 9.08, 0.33], "Si96": [8.3, 9.26, 11.65], "Si103": [2.56, 2.25, 1.73], "Si111": [6.14, 0.76, 1.34], "Se112": [4.25, 1.13, 2.86]}}], "notes_on_the_results": {"warnings": ["In Si₃N₄, in both HSE06 and r²SCAN, a longer search lowered a few sites of defects in place of N by 2 eV or more, as the network rebonded about them, so these formation energies are the least settled."]}}